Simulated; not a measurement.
{"formula": "CsAlGeSe3", "space_group": "Cmcm", "property": "band gap", "method": {"name": "HSE06, without phonons or spin–orbit coupling, but for the values that name the coupling", "program": "dft", "known_error": "In our tests on 150 semiconductors to which it gave 1 to 4 eV, HSE06 missed the measured gap by 0.3 eV on average, and was up to about 1 eV too narrow in ionic ones."}, "notes": ["HSE06's band edges were sought on its k-mesh, at points where the ground state's bands lie at or near their edges, and where its own levels pointed to a narrower gap. So a place that symmetry doesn't fix is usually taken from those bands, and is only rough.", "Coordinates of k are in the reciprocal axes of the conventional cell."], "structure": {"cell": {"a": 4.033, "b": 16.013, "c": 10.793}, "sites": [["Cs", "4c", 0, 0.2655, 0.25], ["Al", "4c", 0, 0.5461, 0.25], ["Ge", "4a", 0, 0, 0], ["Se", "4c", 0, 0.9542, 0.25], ["Se", "8f", 0, 0.3814, 0.5614]], "relaxed_in": "r²SCAN+rVV10", "starting_structure": "a calculated one from the Open Quantum Materials Database"}, "values": {"band_gap_eV": 1.29, "gap_type": "indirect", "valence_top_at": "near k = (0.22, 0, 0)", "conduction_bottom_at": "Γ", "least_direct_gap_eV": 1.48, "least_direct_gap_at": "near k = (0.19, 0, 0)", "band_gap_with_spin_orbit_eV": 1.28}, "ground_state": {"method": "r²SCAN+rVV10", "program": "dft", "energy_above_hull_meV_per_atom": 96, "band_gap_eV": 0.94, "magnetic_order": "none"}, "notes_on_the_results": {"notes": ["The gap with spin–orbit coupling is HSE06's, less the 0.01 eV that the coupling takes from the gap in r²SCAN on this structure."]}, "run_times": {"this_property": ["HSE06 single point with band energies (12 atoms, 81 k-points, bands at 5 k-points): 52 s on 16 vCPUs (Intel Xeon).", "r²SCAN single point, 2 runs (12 atoms): 12 s (48 k-points) and 20 s (120 k-points) on 4 vCPUs (Intel Xeon).", "r²SCAN single point with band energies (12 atoms, 81 k-points, bands at 100 k-points): 27 s on 16 vCPUs (Intel Xeon).", "r²SCAN single point with band energies (12 atoms, 81 k-points, bands at 28 k-points): 18 s on 4 vCPUs (Intel Xeon).", "r²SCAN+SOC single point with band energies (12 atoms, 81 k-points, with a search for the band edges over many further k-points): 17 s on 16 vCPUs (Intel Xeon).", "Together these used 29 vCPU-minutes.", "Of these, the runs added for a study of the band edges with spin–orbit coupling (methods run: r²SCAN, r²SCAN+SOC) used 15 vCPU-minutes.", "A calculation may also rest on runs that weren't added for it."]}}